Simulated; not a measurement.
{"formula": "Ta4Co5As5", "space_group": "I-4", "property": "Seebeck coefficient against doping and temperature", "of": {"carriers": "electrons"}, "method": {"name": "Boltzmann equation at a constant relaxation time, on r²SCAN's bands with spin–orbit coupling", "program": "The DFT code and BoltzTraP2 26.3.1", "known_error": "In our only tests with gaps over 1 eV in r²SCAN, on three oxides and TiCoSb, whose gaps reach 2.2 eV, it fell short of all 14 measured coefficients, typically by a third."}, "notes": ["BoltzTraP2 interpolated the bands from 227 k-points that symmetry leaves distinct, and misses further points near the edges by about 2 meV.", "Each mass is that of one parabolic band with as many electrons and the same conductivity or Seebeck coefficient. Those are of the electrons alone, and count the undoped crystal's own among them.", "The values without an axis are for grains of all orientations side by side.", "While one sign of carrier conducts, the coefficient depends on how the relaxation time changes with energy, and not on its length. The second set of values has scattering in proportion to the density of states, which in doped crystals missed measurements by more, nearly always falling short, and sometimes had the wrong sign.", "Doping only moves the Fermi level in the static crystal's bands, which is crude at 10²¹ per cm³. Phonon drag and polarons are left out, and whether the crystal can be so doped or so heated isn't calculated.", "The remaining notes are on the crystal's structure and ground state.", "The gap in r²SCAN is typically 20 to 30% too narrow, by our tests."], "caution": "Some of these results are doubtful; see the notes after them.", "structure": {"cell": {"a": 8.854, "c": 5.656}, "sites": [["Ta", "8g", 0.0979, 0.2003, 0.2517], ["Co", "2a", 0, 0, 0], ["Co", "8g", 0.1061, 0.7095, 0.4876], ["As", "2c", 0, 0.5, 0.25], ["As", "8g", 0.0946, 0.2124, 0.7512]], "relaxed_in": "r²SCAN", "starting_structure": "a calculated one from the Open Quantum Materials Database"}, "values": {"net_doping_per_cm3": [1e+18, 1e+19, 1e+20, 1e+21], "seebeck_coefficient_microvolt_per_K": {"300 K": [-707, -509, -311, -125], "600 K": [-780, -582, -384, -190], "900 K": [-754, -620, -422, -226]}, "seebeck_coefficient_with_scattering_by_density_of_states_microvolt_per_K": {"300 K": [-679, -481, -287, -112], "600 K": [-756, -558, -360, -167], "900 K": [-760, -594, -396, -199]}, "seebeck_coefficient_by_axis_microvolt_per_K": {"a": {"300 K": [-703, -505, -308, -124], "600 K": [-778, -579, -381, -188], "900 K": [-761, -615, -417, -220]}, "c": {"300 K": [-713, -515, -317, -125], "600 K": [-783, -584, -386, -192], "900 K": [-744, -626, -429, -234]}}, "conductivity_over_relaxation_time_1e18_per_ohm_m_s": {"300 K": [0.015, 0.15, 1.5, 14], "600 K": [0.014, 0.14, 1.4, 14], "900 K": [0.017, 0.13, 1.3, 13]}, "conductivity_over_relaxation_time_by_axis_1e18_per_ohm_m_s": {"a": {"300 K": [0.014, 0.14, 1.4, 13], "600 K": [0.013, 0.13, 1.3, 12], "900 K": [0.015, 0.12, 1.2, 11]}, "c": {"300 K": [0.018, 0.18, 1.8, 18], "600 K": [0.017, 0.17, 1.7, 17], "900 K": [0.022, 0.17, 1.7, 17]}}, "undoped_seebeck_coefficient_microvolt_per_K": {"900 K": -662}, "undoped_seebeck_coefficient_with_scattering_by_density_of_states_microvolt_per_K": {"900 K": -777}, "undoped_seebeck_coefficient_by_axis_microvolt_per_K": {"a": {"900 K": -708}, "c": {"900 K": -602}}, "undoped_conductivity_over_relaxation_time_1e18_per_ohm_m_s": {"900 K": 0.0085}, "undoped_conductivity_over_relaxation_time_by_axis_1e18_per_ohm_m_s": {"a": {"900 K": 0.0072}, "c": {"900 K": 0.011}}, "undoped_carriers_of_each_sign_per_cm3": {"900 K": 5.6e+17}, "fermi_level_above_the_conduction_band_bottom_eV": {"300 K": [-0.15, -0.09, -0.03, 0.05], "600 K": [-0.35, -0.23, -0.11, 0.03], "900 K": [-0.55, -0.39, -0.21, -0.01]}, "conductivity_mass_in_electron_masses": {"300 K": [1.9, 1.9, 1.9, 2.0], "600 K": [2.0, 2.0, 2.0, 2.0], "900 K": [2.1, 2.1, 2.1, 2.1]}, "seebeck_mass_in_electron_masses": {"300 K": [5.2, 5.2, 5.2, 4.7], "600 K": [4.6, 4.6, 4.6, 4.4], "900 K": [4.1, 4.1, 4.1, 4.0]}, "highest_power_factor_over_relaxation_time_1e10_W_per_m_K2_s": {"300 K": 23, "600 K": 50, "900 K": 67}, "doping_at_that_power_factor_per_cm3": {"300 K": 6e+20, "600 K": 1e+21, "900 K": 1e+21}, "seebeck_coefficient_at_that_power_factor_microvolt_per_K": {"300 K": -162, "600 K": -190, "900 K": -226}, "gap_of_these_bands_eV": 1.34}, "ground_state": {"method": "r²SCAN", "program": "dft", "energy_above_hull_meV_per_atom": 0, "magnetic_order": "none"}, "notes_on_the_results": {"notes": ["The undoped crystal's own electrons and holes change the coefficient by 10 μV/K or more up to 10¹⁸ per cm³ at 900 K, and the second set's often at heavier doping and lower temperature too. Those values hang on the gap, and on giving electrons and holes the same relaxation time. r²SCAN usually makes a gap too narrow. HSE06 gives these bands a gap of 1.81 eV.", "The bands have a gap of 1.34 eV, against a gap of 1.36 eV without spin–orbit coupling.", "Within 0.3 eV of their bottom, the conduction bands have minima at the zone-boundary point k = (0.5, 0.5, 0) (2 valleys), at the zone-boundary point k = (1, 0, 0) (one valley, 0.01 eV higher), at a point near k = (0.7, 0.23, 0) (4 valleys, in one spin–orbit branch, 0.07 eV higher) and at a point near k = (0.8, 0.18, 0) (4 valleys, 0.14 eV higher). Here k is in the reciprocal axes of the conventional cell. Valleys with a barrier of under 15 meV between them count as one. Where the coupling parts the spins, a valley that is named for a point may lie beside it.", "The undoped values hang on the gap, and the coefficient above all on the assumption that electrons and holes have the same relaxation time. At 300 and 600 K the gap is too wide for the sums to give them.", "The highest power factor is sought among the dopings of 10¹⁷ to 10²¹ per cm³ that give the coefficient the carriers' own sign, and leave the Fermi level within 0.5 eV of the gap. At 600 and 900 K it is still rising at one of those limits."]}, "run_times": {"this_property": ["r²SCAN+SOC single point with band energies, 4 runs (14 atoms, 45 k-points): from 34 s (bands at 31 k-points) to 90 s (bands at 89 k-points) on 16 vCPUs, summing to 3.8 min.", "BoltzTraP2, band interpolation and Boltzmann transport (14 atoms, 40 bands, 227 irreducible k-points): 9 s on 4 vCPUs (Intel Xeon).", "BoltzTraP2, band interpolation and search for valleys (14 atoms, 40 bands, 227 irreducible k-points): 4 s on 4 vCPUs (Intel Xeon).", "Together these used 61 vCPU-minutes."]}}